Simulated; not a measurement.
{"formula": "Sr2NiRh", "space_group": "R3m", "property": "electric field gradients and quadrupole couplings", "method": {"name": "r²SCAN+rVV10", "program": "our DFT code", "known_error": "In our tests on 74 crystals, none a known magnet or with a U, 83 quadrupole couplings lay typically 10% from the measured ones, but small ones can be far off, and in four salts with nearly degenerate d orbitals Fe's Mössbauer splittings were mostly 1.6 to 3 times too large."}, "notes": ["The gradients are for atoms at rest. Vzz is the tensor's principal value of largest size. A coupling is the size of eQVzz/h, for the isotope's tabulated quadrupole moment Q (Stone, IAEA, INDC(NDS)-0833, 2021). A site's number counts its element's sites in the structure's order.", "The gradient at Ni is less sure than the known error says. In our repeats of gradients over 0.3 × 10²¹ V/m² that passed our other checks, our DFT code's and VASP's sizes differed by over a quarter at 17 of 48 sites of Ni and 12 of 44 of Ir, against 4% of all others.", "The gradients are those of the magnetic state, whose order, uneven filling of the orbitals or slight distortion can give a site a gradient or an asymmetry that the structure's symmetry forbids. Where it makes a site's atoms differ, the largest is given. An NQR line leaves out the hyperfine field of that order, which would split it."], "caution": "Some of these results are doubtful; see the notes after them.", "values": {"sites": {"Sr1": {"Vzz_1e21_V_per_m2": -2.11, "asymmetry": 0.0, "isotope": "87Sr", "quadrupole_coupling_size_MHz": 15.6, "highest_NQR_line_MHz": 2.6}, "Sr2": {"Vzz_1e21_V_per_m2": -2.06, "asymmetry": 0.0, "isotope": "87Sr", "quadrupole_coupling_size_MHz": 15.2, "highest_NQR_line_MHz": 2.53}, "Ni": {"Vzz_1e21_V_per_m2": -3.71, "asymmetry": 0.0, "Vzz_axis": "along c", "isotope": "61Ni", "quadrupole_coupling_size_MHz": 14.5, "highest_NQR_line_MHz": 7.27}, "Rh": {"Vzz_1e21_V_per_m2": -0.43, "asymmetry": 0.0}}}, "structure": {"cell": {"a": 4.166, "c": 24.036}, "sites": [["Sr", "3a", 0, 0, 0], ["Sr", "3a", 0, 0, 0.1645], ["Ni", "3a", 0, 0, 0.4154], ["Rh", "3a", 0, 0, 0.7491]], "relaxed_in": "r²SCAN+rVV10", "starting_structure": "a calculated one from the Alexandria database"}, "ground_state": {"method": "r²SCAN+rVV10", "program": "our DFT code", "energy_above_hull_meV_per_atom": 0, "magnetic_order": "antiferromagnetic", "kind_of_order_is_decided_in_this_method": false}, "notes_on_the_results": {"notes": ["By Löwdin's projections, Ni's d orbitals hold 8.82 electrons, and dxy + dx²−y² − (dxz + dyz)/2 − dz² is −0.27, with z along the axis of Vzz. These counts move charge from anions to cations, so they compare only between sites with like neighbours, and to about 0.03 electron. A positive imbalance makes Vzz more positive, but uneven p orbitals, which aren't counted, often outweigh it.", "At Sr1, Sr2 and Rh, a coarser mesh of k-points may change the gradient by up to a quarter, or by 0.04 × 10²¹ V/m² where it is small.", "The remaining notes are on the crystal's structure and ground state.", "The magnetic order is undecided, since the lowest states are too close to rank with confidence. DFT often gives a metal weak moments that the real one lacks, so this one's may not be real."]}, "run_times": {"this_property": ["Our DFT code, r²SCAN+rVV10 single point with electric field gradients, 2 runs (8 atoms, spin-polarised): 88 s (1,024 k-points) and 2.0 min (1,600 k-points) on 16 vCPUs (AMD EPYC).", "Our DFT code, r²SCAN+rVV10 single point (8 atoms, 1,024 k-points, spin-polarised): 1.7 min on 16 vCPUs (AMD EPYC).", "Together these used 84 vCPU-minutes."]}}